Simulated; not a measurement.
{"material": "Pm-3m BaNbO₃(100) on P2₁/c MoO₂(010)", "family": "joints between two conductors", "design": {"substrate": "MoO2", "film": "BaNbO3", "fit": 1}, "method": "One abrupt interface between two stoichiometric slabs in vacuum, at 0 K, with the film strained to the substrate. Indices are on the axes of each space group's standard setting. Each crystal was relaxed beforehand in r²SCAN+rVV10 in VASP. The learned potential PET-MAD ranked its faces and endings, and with D3 chose the arrangement, and but for magnetic metals and some other magnets set the film's thinning and inner displacements and each slab's far face, which DFT holds as they are. r²SCAN+rVV10 in our DFT code (PAW, 480 eV, dipole correction) relaxed up to 6 Å on each side of the interface, and the same atoms of each slab alone, for up to three pairs of endings. The values are those of the pair with the highest work of separation less the cost of its two cuts, which is the potential's less what the bare slabs gain in DFT.", "check_against_measurements": {"summary": "The works were compared with published values for 30 pairs. The 6 pairs of solid elements, whose values rest on estimated surface energies, were 0.27 J/m² off (root mean square), but the 24 of a metal on a carbide, nitride or boride, mostly measured as liquid drops and then raised by 28% (the median by which the solid metals' calculated surface energies exceed their liquids' measured surface tensions), were 1.3 J/m² too high on average, and their differences hardly beat predicting none (1.15 against 1.26 J/m²). The work functions of 41 faces, nearly all of elements, were 0.31 eV off, and 0.11 eV too low on average. Works between other compounds, and the distance, are unchecked. About a fifth of the library was added after this comparison: most of its magnets, ordered alloys and semimetals, every crystal of over 24 atoms, and those with Pr, Nd or a noble gas.", "properties": {"work of separation": {"bar": "missed, with an error in a change of 1.18 J/m², against a bar of 0.45 and 1.44 for predicting no change", "least_change_taken_as_resolved": "1.45 J/m²"}, "contact potential": {"bar": "missed, with an error in a change of 0.41 eV, against a bar of 0.30 and 0.82 for predicting no change", "least_change_taken_as_resolved": "0.45 eV"}}}, "warnings": ["MoO₂ is taken to have no magnetic order, and so has no spin here, whether or not r²SCAN would give it a moment.", "BaNbO₃ is taken to have no magnetic order, and so has no spin here, whether or not r²SCAN would give it a moment.", "Nothing tests how far the two crystals would react in time, or whether this interface could be grown. Other faces, endings or oxygen contents can give very different values."], "caution": "Some of these results are doubtful; see the notes after them.", "substrate": {"formula": "MoO2", "space_group": "P2_1/c", "lattice_lengths_A": [5.534, 4.865, 5.636], "face": "(010)", "cells_in_the_ending": 1, "outer_planes_before_relaxing": "O₂, Mo₂ at 1.1 Å, O₂ at 2.1 Å, O₂ at 2.5 Å", "on_the_relaxed_bare_face": "each element's outermost atom lies at a depth of 0.0 Å for O and 1.3 Å for Mo", "bare_work_function_eV": 6.11}, "film": {"formula": "BaNbO3", "space_group": "Pm-3m", "lattice_lengths_A": [4.087, 4.087, 4.087], "face": "(100)", "cells_in_the_ending": 1, "outer_planes_before_relaxing": "BaO, NbO₂ at 2.0 Å", "on_the_relaxed_bare_face": "each element's outermost atom lies at a depth of 0.0 Å for Ba, 0.0 Å for O and 2.0 Å for Nb", "note": "The lattice lengths are the unstrained crystal's, and the bare levels the strained film's.", "bare_work_function_eV": 2.33}, "fit": "5 cells of BaNbO₃(100) on 3 of MoO₂(010), with [011] along [001], in 80.9 Å² and 165 atoms; the film is strained by −0.6% and −2.6% in the plane and +1.2% along its normal", "values": {"work_of_separation_J_per_m2": 1.77, "shortest_distance_across_A": 2.46, "contact_potential_eV": -3.78}, "standard_errors": {}, "definitions": {"work_of_separation_J_per_m2": "The energy to part the interface into two relaxed slabs, with the film still strained.", "shortest_distance_across_A": "The shortest distance between an atom of the substrate and one of the film.", "contact_potential_eV": "The film's work function less the substrate's, on the bare faces that join."}, "search": ["the learned potential PET-MAD, with D3's dispersion, relaxed 32 placings of 2 pairs of endings, and has a work of separation of 1.71 J/m² for this one", "MoO₂ ends, before relaxing and in one cell of its face, in O₂, Mo₂ at 1.1 Å, O₂ at 2.1 Å, O₂ at 2.5 Å", "BaNbO₃ ends, before relaxing and in one cell of its face, in BaO, NbO₂ at 2.0 Å"], "other_endings": ["in the same DFT with BaNbO₃ ending in NbO₂, BaO at 2.0 Å, which ranks 0.12 J/m² behind: contact potential −3.78 eV and work of separation 1.68 J/m², with a bare work function of 2.34 eV for BaNbO₃ and Nb–O nearest across (its joined cell's furthest atom, of O, moved 1.68 Å; less sure, for a rearranged joined cell)"], "bonding": "shortest distance across 2.46 Å (Ba–O, the film's atom first); contacts within 1.17 times their covalent radii and 0.7 Å of both atoms' shortest: Ba–O 11.1 per nm² at 2.46–2.95 Å", "structure": {"cell_A": [[2.835, 4.871, 0.0], [-13.766, 4.871, 0.0], [0.0, 0.0, 38.4]], "symbols": "O O Mo Mo O O O O Mo Mo O O O O Mo Mo O O O O Mo Mo O O O O Mo Mo O O O O Mo Mo O O O O Mo Mo O O O O Mo Mo O O O O Mo Mo O O O O Mo Mo O O O O Mo Mo O O O O Mo Mo O O O O Mo Mo O O O O Mo Mo O O O O Mo Mo O O Nb O O Ba O Nb O O Ba O Nb O O Ba O Nb O O Ba O Nb O O Ba O Nb O O Ba O Nb O O Ba O Nb O O Ba O Nb O O Ba O Nb O O Ba O Nb O O Ba O Nb O O Ba O Nb O O Ba O Nb O O Ba O Nb O O Ba O", "substrate_atoms": 90, "positions_from_the_learned_potential_A": [[-8.07, 4.88, 6.65], [-9.09, 7.57, 6.95], [-3.33, 5.97, 8.0], [-10.2, 8.64, 8.1], [-5.0, 6.81, 8.87], [-9.24, 4.24, 8.93], [-7.78, 6.7, 9.32], [-11.87, 4.43, 9.39], [-6.17, 6.25, 10.42], [-7.48, 8.35, 10.48], [-4.6, 5.31, 11.36], [-5.85, 7.91, 11.47], [-7.28, 5.46, 11.78], [-8.72, 7.75, 11.86], [-3.37, 5.91, 12.82], [-10.26, 8.7, 12.89], [-4.89, 6.87, 13.84], [-9.19, 4.29, 13.95], [-7.78, 6.71, 14.22], [-11.87, 4.44, 14.35], [-6.15, 6.27, 15.22], [-7.48, 8.36, 15.31], [-4.62, 5.29, 16.32], [-5.89, 7.89, 16.43], [-7.24, 5.51, 16.75], [-8.73, 7.76, 16.79], [-3.41, 5.96, 17.57], [-10.33, 8.66, 17.75], [-4.44, 7.08, 18.87], [-8.1, 4.98, 19.19], [-13.6, 4.88, 6.65], [-0.85, 2.7, 6.95], [-8.86, 5.97, 8.0], [-1.97, 3.77, 8.1], [-10.53, 6.81, 8.87], [1.83, 4.24, 8.93], [0.45, 1.83, 9.32], [-0.8, 4.43, 9.39], [-11.71, 6.25, 10.42], [0.75, 3.48, 10.48], [-10.13, 5.31, 11.36], [-11.38, 7.91, 11.47], [-12.81, 5.46, 11.78], [-0.49, 2.87, 11.86], [-8.9, 5.91, 12.82], [-2.03, 3.83, 12.89], [-10.44, 6.86, 13.85], [1.88, 4.28, 13.94], [0.46, 1.81, 14.24], [-0.79, 4.43, 14.34], [-11.67, 6.25, 15.24], [0.77, 3.47, 15.3], [-10.14, 5.3, 16.37], [-11.42, 7.88, 16.45], [-12.76, 5.5, 16.85], [-0.49, 2.89, 16.77], [-8.93, 5.95, 17.66], [-2.09, 3.77, 17.67], [-10.01, 7.02, 19.0], [0.01, 0.16, 19.22], [-2.54, 4.88, 6.65], [-6.39, 2.7, 6.95], [-0.63, 1.09, 8.0], [-7.5, 3.77, 8.1], [-2.3, 1.94, 8.87], [-3.71, 4.24, 8.93], [-5.08, 1.83, 9.32], [-6.33, 4.43, 9.39], [-3.47, 1.38, 10.42], [-4.78, 3.48, 10.48], [0.94, 5.31, 11.36], [-3.15, 3.04, 11.47], [-1.74, 5.46, 11.78], [-6.03, 2.87, 11.86], [-0.67, 1.04, 12.82], [-7.56, 3.83, 12.89], [-2.2, 1.99, 13.83], [-3.66, 4.28, 13.93], [-5.07, 1.82, 14.21], [-6.33, 4.45, 14.32], [-3.44, 1.38, 15.21], [-4.77, 3.48, 15.26], [0.94, 5.29, 16.32], [-3.19, 3.02, 16.38], [-1.69, 5.5, 16.78], [-6.02, 2.89, 16.71], [-0.74, 1.08, 17.63], [-7.59, 3.81, 17.68], [-1.91, 2.15, 18.88], [-2.75, 4.92, 19.11], [-4.66, 1.66, 31.66], [-1.3, 4.59, 31.73], [-3.77, 6.05, 31.75], [-3.24, 4.09, 29.73], [-4.66, 1.66, 29.71], [-4.66, 1.66, 27.62], [-1.3, 4.58, 27.63], [-3.77, 6.05, 27.63], [-3.23, 4.09, 25.55], [-4.65, 1.66, 25.57], [-4.65, 1.66, 23.44], [-1.3, 4.58, 23.52], [-3.77, 6.04, 23.52], [-3.24, 4.1, 21.38], [-4.63, 1.73, 21.55], [-9.6, 4.59, 31.66], [-6.24, 7.51, 31.73], [-11.54, 4.1, 31.75], [-8.18, 7.02, 29.73], [-9.6, 4.58, 29.71], [-9.6, 4.58, 27.62], [-6.24, 7.5, 27.63], [-11.54, 4.1, 27.63], [-8.2, 7.01, 25.53], [-9.59, 4.58, 25.57], [-9.64, 4.57, 23.44], [-6.24, 7.5, 23.52], [-8.73, 8.95, 23.62], [-8.26, 6.9, 21.12], [-9.79, 4.51, 21.54], [-5.71, 5.56, 31.66], [-5.19, 3.61, 31.73], [-7.66, 5.07, 31.75], [-7.13, 3.12, 29.73], [-5.71, 5.56, 29.71], [-5.71, 5.56, 27.62], [-5.18, 3.61, 27.63], [-7.66, 5.07, 27.63], [-7.14, 3.12, 25.54], [-5.73, 5.56, 25.57], [-5.73, 5.55, 23.45], [-5.19, 3.61, 23.56], [-7.69, 5.07, 23.47], [-7.19, 3.13, 21.21], [-5.72, 5.53, 21.55], [-0.78, 2.64, 31.66], [-0.25, 0.69, 31.73], [-2.72, 2.15, 31.75], [0.64, 5.07, 29.73], [-0.77, 2.63, 29.71], [-0.77, 2.63, 27.62], [-0.25, 0.69, 27.63], [-2.72, 2.15, 27.63], [0.65, 5.08, 25.53], [-0.78, 2.64, 25.58], [-0.73, 2.64, 23.42], [-0.24, 0.69, 23.52], [-2.68, 2.16, 23.49], [0.72, 5.25, 20.91], [-0.61, 2.69, 21.53], [-10.65, 8.48, 31.66], [-10.13, 6.53, 31.73], [1.17, 3.12, 31.75], [-12.07, 6.04, 29.73], [-10.65, 8.48, 29.71], [-10.65, 8.48, 27.62], [-10.12, 6.53, 27.63], [1.17, 3.12, 27.63], [-12.07, 6.04, 25.54], [-10.65, 8.48, 25.6], [-10.66, 8.49, 23.43], [-10.13, 6.52, 23.52], [1.19, 3.12, 23.62], [-11.97, 6.1, 20.91], [-10.65, 8.44, 21.57]], "relaxed_positions_A": [[-8.07, 4.88, 6.65], [-9.09, 7.57, 6.95], [-3.33, 5.97, 8.0], [-10.2, 8.64, 8.1], [-5.0, 6.81, 8.87], [-9.24, 4.24, 8.93], [-7.78, 6.7, 9.32], [-11.87, 4.43, 9.39], [-6.17, 6.25, 10.42], [-7.48, 8.35, 10.48], [-4.6, 5.31, 11.36], [-5.85, 7.91, 11.47], [-7.28, 5.46, 11.78], [-8.72, 7.75, 11.86], [-3.37, 5.91, 12.82], [-10.26, 8.7, 12.89], [-4.92, 6.86, 13.83], [-9.2, 4.28, 13.92], [-7.8, 6.7, 14.24], [-11.88, 4.42, 14.38], [-6.17, 6.27, 15.24], [-7.45, 8.36, 15.31], [-4.61, 5.35, 16.31], [-5.84, 7.89, 16.4], [-7.26, 5.5, 16.81], [-8.61, 7.78, 16.86], [-3.42, 6.05, 17.57], [-10.25, 8.58, 17.76], [-4.17, 7.19, 19.01], [-8.13, 4.95, 19.13], [-13.6, 4.88, 6.65], [-0.85, 2.7, 6.95], [-8.86, 5.97, 8.0], [-1.97, 3.77, 8.1], [-10.53, 6.81, 8.87], [1.83, 4.24, 8.93], [0.45, 1.83, 9.32], [-0.8, 4.43, 9.39], [-11.71, 6.25, 10.42], [0.75, 3.48, 10.48], [-10.13, 5.31, 11.36], [-11.38, 7.91, 11.47], [-12.81, 5.46, 11.78], [-0.49, 2.87, 11.86], [-8.9, 5.91, 12.82], [-2.03, 3.83, 12.89], [-10.46, 6.85, 13.83], [1.86, 4.27, 13.91], [0.44, 1.82, 14.26], [-0.81, 4.41, 14.38], [-11.69, 6.25, 15.27], [0.82, 3.48, 15.3], [-10.14, 5.33, 16.36], [-11.33, 7.89, 16.39], [-12.76, 5.5, 16.89], [-0.31, 2.95, 16.91], [-8.96, 6.03, 17.66], [-2.01, 3.68, 17.65], [-9.82, 7.13, 19.13], [-0.01, 0.13, 19.16], [-2.54, 4.88, 6.65], [-6.39, 2.7, 6.95], [-0.63, 1.09, 8.0], [-7.5, 3.77, 8.1], [-2.3, 1.94, 8.87], [-3.71, 4.24, 8.93], [-5.08, 1.83, 9.32], [-6.33, 4.43, 9.39], [-3.47, 1.38, 10.42], [-4.78, 3.48, 10.48], [0.94, 5.31, 11.36], [-3.15, 3.04, 11.47], [-1.74, 5.46, 11.78], [-6.03, 2.87, 11.86], [-0.67, 1.04, 12.82], [-7.56, 3.83, 12.89], [-2.23, 1.98, 13.82], [-3.67, 4.28, 13.9], [-5.09, 1.82, 14.24], [-6.34, 4.43, 14.35], [-3.46, 1.38, 15.23], [-4.74, 3.48, 15.26], [0.95, 5.34, 16.32], [-3.11, 3.02, 16.34], [-1.68, 5.52, 16.86], [-5.87, 2.96, 16.82], [-0.75, 1.18, 17.63], [-7.51, 3.72, 17.68], [-1.74, 2.24, 19.02], [-2.86, 4.83, 19.0], [-4.56, 1.73, 31.69], [-1.2, 4.65, 31.76], [-3.67, 6.11, 31.77], [-3.14, 4.16, 29.75], [-4.56, 1.73, 29.73], [-4.56, 1.72, 27.65], [-1.2, 4.65, 27.65], [-3.67, 6.11, 27.65], [-3.13, 4.16, 25.56], [-4.55, 1.73, 25.58], [-4.54, 1.72, 23.45], [-1.19, 4.65, 23.54], [-3.66, 6.1, 23.53], [-3.14, 4.16, 21.36], [-4.53, 1.75, 21.57], [-9.5, 4.65, 31.69], [-6.14, 7.57, 31.76], [-11.44, 4.16, 31.77], [-8.08, 7.08, 29.75], [-9.5, 4.65, 29.73], [-9.5, 4.65, 27.65], [-6.14, 7.57, 27.65], [-11.44, 4.16, 27.65], [-8.09, 7.08, 25.57], [-9.49, 4.64, 25.58], [-9.55, 4.64, 23.47], [-6.15, 7.57, 23.54], [-8.63, 9.01, 23.65], [-8.13, 6.95, 21.17], [-9.69, 4.59, 21.58], [-5.61, 5.63, 31.69], [-5.08, 3.68, 31.76], [-7.56, 5.14, 31.77], [-7.03, 3.19, 29.75], [-5.61, 5.62, 29.73], [-5.61, 5.62, 27.65], [-5.08, 3.67, 27.65], [-7.55, 5.14, 27.65], [-7.03, 3.18, 25.56], [-5.62, 5.62, 25.57], [-5.62, 5.62, 23.47], [-5.09, 3.67, 23.55], [-7.59, 5.14, 23.5], [-7.12, 3.23, 21.3], [-5.63, 5.6, 21.57], [-0.67, 2.7, 31.69], [-0.15, 0.75, 31.76], [-2.62, 2.21, 31.77], [0.74, 5.13, 29.75], [-0.67, 2.7, 29.73], [-0.67, 2.7, 27.65], [-0.14, 0.75, 27.65], [-2.62, 2.21, 27.65], [0.75, 5.15, 25.56], [-0.68, 2.7, 25.59], [-0.61, 2.71, 23.45], [-0.14, 0.76, 23.55], [-2.58, 2.22, 23.5], [0.88, 5.29, 21.0], [-0.45, 2.76, 21.58], [-10.55, 8.55, 31.69], [-10.02, 6.6, 31.76], [1.27, 3.19, 31.77], [-11.97, 6.11, 29.75], [-10.55, 8.54, 29.73], [-10.55, 8.54, 27.65], [-10.02, 6.6, 27.65], [1.27, 3.19, 27.65], [-11.97, 6.11, 25.57], [-10.54, 8.54, 25.62], [-10.56, 8.55, 23.46], [-10.04, 6.59, 23.54], [1.29, 3.2, 23.69], [-11.87, 6.14, 20.85], [-10.58, 8.52, 21.6]], "largest_force_eV_per_A": 0.076}, "notes_on_the_results": {"warnings": ["The joined cell has rearranged, moving an atom of O in MoO₂ by 1.3 Å, and another search could end elsewhere."]}, "run_times": ["structure search with the learned potential PET-MAD and D3 (165 atoms): 469 s on 16 vCPUs (AMD EPYC).", "r²SCAN+rVV10 relaxation of a slab in our DFT code, 2 runs (90 to 165 atoms): 406 to 1,331 s each on 16 vCPUs (AMD EPYC, Intel Xeon).", "r²SCAN+rVV10 single point of a slab in our DFT code, 2 runs (90 to 165 atoms): 50 to 263 s each on 16 vCPUs (AMD EPYC).", "r²SCAN+rVV10 relaxation of a slab in our DFT code, 4 runs (75 to 165 atoms): 266 to 3,603 s each on 16 vCPUs (AMD EPYC, Intel Xeon).", "r²SCAN+rVV10 single point of a slab in our DFT code, 3 runs (75 to 165 atoms): 95 to 799 s each on 16 vCPUs (AMD EPYC, Intel Xeon)."]}